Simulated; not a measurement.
{"formula": "VCrPd4", "space_group": "P4/mmm", "property": "relaxed structure and formation energy", "method": {"name": "r²SCAN", "program": "dft", "known_error": "On magnetic metals in our tests, it missed measured formation enthalpies by 0.08 eV per atom and volumes by 2% on average. Its competing phases and elements may have used any of our builds. Put on one zero, their energies agreed within 0.13 meV per atom in nine of ten, but about one magnetic run in fifty ended in another state."}, "notes": ["A learned potential took the relaxation's first steps, and DFT finished it. No distortion of lower symmetry was looked for, except any that an order of spins or orbitals brings, so the crystal may be unstable against one.", "The hull is built from a list of measured and predicted phases of these elements, in the same method. Most of those were relaxed by a learned potential and then loosely by DFT, which in a few left the potential's cell as it was.", "In our tests the cohesive energies of 22 transition metals missed by 0.4 eV per atom on average, and a compound carries its elements' errors in proportion.", "The states at the Fermi level are averaged over about 0.1 eV.", "A label such as Pd1 counts that element's sites, in the structure's order.", "The formation energy is relative to bcc V, antiferromagnetic bcc Cr and fcc Pd (ferromagnetic in r²SCAN, unlike the real metal; the moments lower that metal by about 10 meV per Pd atom).", "Our list of phases has no other structure of this formula, so none was compared.", "r²SCAN puts the magnetic metals Cr, Fe and Co too low in energy beside many of their compounds, so one that has been made can seem unstable, most of all where that element is among its competing phases. In our tests, the formation energies of CoSb, Co₂P, Zr₂Co, HfCo₂, FeGe, FeSi and Cr₃Si lay about 0.1 to 0.2 eV per atom above measured ones, but those of Pt's alloys with Cr or Fe (CrPt₃, FePt, FePt₃ and Fe₃Pt) lay about as far below.", "r²SCAN can give a metal moments that are too large, or that the real one lacks, and can choose the wrong order."], "structure": {"cell": {"a": 2.747, "c": 11.581}, "sites": [["V", "1a", 0, 0, 0], ["Cr", "1d", 0.5, 0.5, 0.5], ["Pd", "2g", 0, 0, 0.3403], ["Pd", "2h", 0.5, 0.5, 0.1612]], "relaxed_in": "r²SCAN", "before_relaxation": {"source": "a calculated one from the Alexandria database", "space_group": "P4/mmm", "cell": {"a": 2.733, "c": 11.542}, "sites": [["V", "1a", 0, 0, 0], ["Cr", "1d", 0.5, 0.5, 0.5], ["Pd", "2g", 0, 0, 0.3454], ["Pd", "2h", 0.5, 0.5, 0.1594]]}}, "values": {"formation_energy_eV_per_atom": -0.221, "energy_above_hull_meV_per_atom": 17, "cohesive_energy_eV_per_atom": 4.31, "band_gap_eV": 0.0, "states_at_fermi_level_per_eV_per_atom": 0.98, "unenhanced_sommerfeld_coefficient_mJ_per_K2_per_mol_of_atoms": 2.31, "density_g_per_cm3": 10.04, "volume_Å3_per_atom": 14.57, "magnetic_order": "antiferromagnetic", "kind_of_order_is_decided_in_this_method": true, "net_moment_μB_per_formula_unit": 0.0, "dimensions_of_bonding": 3, "is_polar": false, "nearest_neighbours_Å": {"Cr–Pd": 2.68, "V–Pd": 2.69}, "neighbours": {"V": "8 Pd at 2.69 Å and 4 V at 2.75 Å [cuboctahedron]", "Cr": "8 Pd at 2.68 Å and 4 Cr at 2.75 Å [cuboctahedron]", "Pd1": "4 Cr at 2.68 Å and 8 Pd (4 at 2.75 and 4 at 2.84 Å) [cuboctahedron]", "Pd2": "4 V at 2.69 Å and 8 Pd (4 at 2.75 and 4 at 2.84 Å) [cuboctahedron]"}, "lowest_mixture_of_other_formulas": [{"formula": "VPd2", "space_group": "Immm", "share_of_atoms": 0.5, "formation_energy_eV_per_atom": -0.314, "structure_is_from": "the Materials Project"}, {"formula": "CrPd2", "space_group": "Immm", "share_of_atoms": 0.5, "formation_energy_eV_per_atom": -0.161, "structure_is_by_analogy": true}], "energy_above_that_mixture_meV_per_atom": 17}, "notes_on_the_results": {"notes": ["The search for the ground state also went on from the structure and moments of another calculation of this crystal, which had ended lower than its usual starts, and whose times aren't counted here."]}, "run_times": {"relaxation_and_ground_state": ["The learned potential PET-OMat, first guess at the structure, which DFT may not use (6 atoms): 9 s on 4 vCPUs (AMD EPYC).", "r²SCAN single point, 11 runs (spin-polarised): from 6 s (6 atoms, 507 k-points, light settings) to 23 s (12 atoms, 196 k-points, light settings) on 4 vCPUs, summing to 2.3 min.", "r²SCAN single point, 5 runs (spin-polarised): from 17 s to 42 s (both of those: 12 atoms, 784 k-points) on 16 vCPUs, summing to 2.5 min.", "r²SCAN relaxation, 5 runs (spin-polarised): from 14 s (6 atoms, 484 k-points, 8 steps) to 37 s (12 atoms, 784 k-points, 4 steps) on 16 vCPUs (Intel Xeon), summing to 2.3 min.", "r²SCAN single point, 11 runs (spin-polarised): from 10 s (6 atoms, 507 k-points, light settings) to 2.0 min (12 atoms, 486 k-points) on 4 vCPUs (Intel Xeon), summing to 8.4 min.", "r²SCAN relaxation, 3 runs (12 atoms, spin-polarised): from 1.9 min (240 k-points, 7 steps) to 2.8 min (240 k-points, 9 steps) on 4 vCPUs (Intel Xeon), summing to 6.8 min.", "r²SCAN single point with band energies (12 atoms, 486 k-points, bands at 219 k-points, spin-polarised): 2.6 min on 4 vCPUs (Intel Xeon).", "Together these used 2.6 vCPU-hours."]}}